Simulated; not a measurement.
{"formula": "BiIrTe", "space_group": "P2_13", "property": "lattice thermal conductivity", "of": {"temperature_K": 600}, "method": {"name": "the phonons' Boltzmann equation with three-phonon, four-phonon and isotope scattering, and wave-like tunnelling between branches, on forces from r²SCAN", "program": "The DFT code, phono3py 4.13 and FourPhonon 1.3, with our own scripts for the force constants", "known_error": "In our test of r²SCAN near 300 K on 44 crystals that are bonded in three dimensions, it lay typically 13% above single crystals' measured values and 50% above polycrystals', and one in ten was off by a factor of 2."}, "notes": ["The crystal is taken as perfectly ordered, and any mixing of its elements on one kind of site, as in a solid solution, would usually lower the conductivity, and greatly if their masses differ widely.", "The conductivity is a mean over directions, for the perfect lattice as it is at 0 K, whether or not that survives to this temperature.", "The force constants were fitted to the forces in 90 randomly displaced supercells, with Born charges found by perturbation theory with r²SCAN.", "The strongest bonds set the cubic forces' share, which says little of a loosely held atom.", "The carriers' medians are weighted by the heat that each mode carries, and that of the free path needn't be the product of the other two. These medians follow whichever modes still carry the heat, so more scattering can raise them.", "Branches are counted from the lowest at each wavevector.", "The phonons' mesh has 729 wavevectors, and a listed mode's share of the heat is that of all its equivalent wavevectors together. The modes nearest Γ also stand for the longer waves that the mesh misses, so their shares, and those of the lowest frequencies, depend on the mesh.", "Tunnelling between branches is in the conductivity, and is left out of the shares of the heat and of the medians.", "The grains' walls are taken to scatter every phonon.", "Wavevectors q are in the reciprocal axes of the conventional cell.", "The vibrations are calculated without spin–orbit coupling, which can shift them with such heavy atoms.", "The remaining notes are on the crystal's structure and ground state.", "With spin–orbit coupling a gap in r²SCAN is usually too narrow, so it needn't be nearer the real one than the gap without."], "caution": "The crystal's structure or ground state is in some doubt; see the notes after the results.", "values": {"conductivity_W_per_m_K": 5.9, "isotopically_pure_conductivity_W_per_m_K": 5.9, "conductivity_in_100_nm_grains_W_per_m_K": 3.7, "frequency_below_which_heat_is_carried_in_100_nm_grains_cm-1": {"50%": 59, "90%": 116}, "percent_of_heat_by_the_lowest_three_branches_in_100_nm_grains": 66, "lattice_thermal_diffusivity_mm2_per_s": 3.4, "isochoric_heat_capacity_MJ_per_m3_K": 1.74, "heat_carriers": {"median_free_path_nm": 56, "median_speed_km_per_s": 2.1, "median_lifetime_ps": 21, "percent_of_heat_capacity_that_carries_half_the_heat": 1.7}, "frequency_below_which_heat_is_carried_cm-1": {"50%": 51, "90%": 99}, "percent_of_heat_by_frequency_cm-1": {"0 to 20": 8, "20 to 40": 28, "40 to 60": 28, "60 to 80": 19, "80 to 100": 7, "100 to 120": 4, "120 to 140": 3, "over 140": 2}, "percent_of_heat_by_branch": {"1": 27, "2": 26, "3": 23, "4": 5, "5": 3, "6": 1, "7 to 36": 14}, "modes_that_carry_the_most_heat": [{"branch": 3, "at": "q = (1/9, 0, 0)", "equivalent_wavevectors": 6, "frequency_cm-1": 25, "speed_km_per_s": 4.3, "lifetime_ps": 67, "percent_of_heat": 4.8}, {"branch": 3, "at": "q = (1/9, 1/9, 0)", "equivalent_wavevectors": 12, "frequency_cm-1": 33, "speed_km_per_s": 4.0, "lifetime_ps": 41, "percent_of_heat": 4.2}, {"branch": 2, "at": "q = (1/9, 1/9, 0)", "equivalent_wavevectors": 12, "frequency_cm-1": 21, "speed_km_per_s": 2.6, "lifetime_ps": 70, "percent_of_heat": 3.1}, {"branch": 1, "at": "q = (1/9, 1/9, 0)", "equivalent_wavevectors": 12, "frequency_cm-1": 18, "speed_km_per_s": 2.3, "lifetime_ps": 84, "percent_of_heat": 2.9}, {"branch": 1, "at": "q = (1/9, 0, 0)", "equivalent_wavevectors": 6, "frequency_cm-1": 13, "speed_km_per_s": 2.3, "lifetime_ps": 130, "percent_of_heat": 2.6}, {"branch": 2, "at": "q = (1/9, 0, 0)", "equivalent_wavevectors": 6, "frequency_cm-1": 13, "speed_km_per_s": 2.2, "lifetime_ps": 120, "percent_of_heat": 2.4}, {"branch": 3, "at": "q = (2/9, 1/9, 1/9)", "equivalent_wavevectors": 24, "frequency_cm-1": 55, "speed_km_per_s": 3.6, "lifetime_ps": 19, "percent_of_heat": 2.3}, {"branch": 3, "at": "q = (1/9, 1/9, 1/9)", "equivalent_wavevectors": 8, "frequency_cm-1": 39, "speed_km_per_s": 3.9, "lifetime_ps": 34, "percent_of_heat": 2.0}], "heat_capacity_weighted_anharmonic_linewidth_percent_of_frequency": 0.67, "cubic_forces_at_classical_thermal_displacements_percent_of_harmonic": 18, "four_phonon_percent_of_heat_carrying_phonons_scattering": 6, "tunnelling_percent_of_conductivity": 1}, "structure": {"cell": {"a": 6.568}, "sites": [["Bi", "4a", 0.3688, 0.3688, 0.3688], ["Ir", "4a", 0.0067, 0.0067, 0.0067], ["Te", "4a", 0.6254, 0.6254, 0.6254]], "relaxed_in": "r²SCAN", "starting_structure": "a calculated one from the Alexandria database"}, "ground_state": {"method": "r²SCAN", "program": "dft", "energy_above_hull_meV_per_atom": 0, "magnetic_order": "none"}, "notes_on_the_results": {"notes": ["The conductivity would be 9% higher without four-phonon scattering, and 1% lower in the relaxation-time approximation.", "Our own correction for the longest sound waves, which phono3py's mesh samples poorly, gives 9% of the conductivity.", "By the fitted force constants, the lowest optical mode at Γ is 77 cm⁻¹, with 50% of its kinetic energy on Bi, 27% on Ir and 22% on Te; and the lowest mode of the waves that double the cell, at X, is 53 cm⁻¹, moving the atoms mostly across the wavevector, with 46% of its kinetic energy on Bi, 31% on Ir and 22% on Te. A mode can be low because its atoms are heavy, so these shares needn't show which atom is held most loosely.", "A separate calculation of its harmonic spectrum, by frozen waves, found no imaginary mode at its own wavevectors.", "The remaining notes are on the crystal's structure and ground state.", "Without spin–orbit coupling, a narrow gap in r²SCAN of a compound of Sb, Te, Hg or Tl can be too wide as well as too narrow."]}, "run_times": {"this_property": ["Drawing of randomly displaced supercells: 1 s on 4 vCPUs (AMD EPYC).", "r²SCAN single point, 72 runs: from 10 s (48 atoms, 6 k-points) to 40 s (60 atoms, 12 k-points) on 16 vCPUs, summing to 23 min.", "r²SCAN single point, 22 runs: from 28 s (48 atoms, 4 k-points) to 40 s (36 atoms, 2×2×2 k-mesh) on 4 vCPUs (AMD EPYC), summing to 13 min.", "r²SCAN DFPT permittivity and Born charges with their ground state (12 atoms, 5×5×5 k-mesh, further k-points of its own for the field's response): 26 s on 16 vCPUs (AMD EPYC).", "phono3py and FourPhonon, phonon Boltzmann transport with three-phonon scattering and randomly sampled four-phonon processes, after a fit of force constants to given forces (12 atoms, 729 three-phonon q-points): 2.1 min on 16 vCPUs (AMD EPYC).", "Together these used 7.7 vCPU-hours."]}}